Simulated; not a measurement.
{"material": "amorphous Hf₄₈Nb₂₂La₂₀Ti₁₀ oxide", "nominal_atomic_percent": {"Hf": 15.95, "La": 6.64, "Nb": 7.31, "O": 66.78, "Ti": 3.32}, "how_its_cells_were_made": "The learned potential PET-MAD-S 1.6 cooled 6 melts of about 100 atoms (starting temperature 3900 to 4500 K) at 87 to 99 K/ps, with its pressure corrected to DFT's, to 45% of their starting temperature, and then to 300 K in a few ps. VASP, in r²SCAN+rVV10 without spin, then relaxed each glass's atoms and volume at 0 K. Springs kept the hot anions from pairing. So fast a quench leaves more disorder than a real glass has, and the composition may really crystallise or unmix.", "cell": "Number 4 of 6. One cell's values scatter about the glass's.", "atoms_in_the_cell": {"Hf": 16, "La": 7, "Nb": 7, "O": 66, "Ti": 3}, "structure": {"method": "A learned potential's quench, last relaxed in r²SCAN+rVV10 by our DFT code.", "cubic_cell_side_angstrom": 10.918, "positions_angstrom": {"Hf": [[6.15, 1.37, 3.68], [0.29, 7.75, 10.51], [10.25, 1.36, 3.36], [6.18, 8.18, 3.83], [3.28, 7.11, 5.46], [3.62, 10.18, 3.41], [2.6, 7.21, 2.26], [5.94, 5.04, 9.64], [0.84, 6.22, 7.58], [7.31, 6.19, 1.49], [1.21, 2.32, 1.16], [9.93, 9.93, 8.41], [1.02, 9.5, 5.23], [10.31, 5.0, 1.17], [1.62, 10.16, 0.9], [3.53, 8.17, 9.48]], "La": [[2.61, 5.02, 10.52], [8.39, 10.49, 5.42], [4.48, 1.32, 10.55], [6.81, 4.61, 5.48], [7.91, 2.31, 0.85], [10.51, 3.01, 7.13], [4.69, 10.83, 6.69]], "Nb": [[1.89, 0.35, 8.64], [3.25, 3.76, 7.36], [7.61, 9.5, 0.42], [10.59, 5.95, 4.42], [8.69, 6.7, 8.77], [4.6, 3.87, 2.26], [7.48, 1.78, 8.42]], "O": [[4.16, 1.09, 4.39], [8.87, 5.6, 4.89], [10.09, 1.79, 5.27], [10.77, 7.86, 4.19], [2.04, 10.32, 7.07], [10.39, 9.69, 6.51], [8.31, 0.04, 7.79], [3.48, 10.22, 9.43], [3.37, 9.13, 5.26], [5.85, 4.79, 0.78], [6.65, 8.18, 1.37], [0.65, 3.87, 0.06], [1.08, 6.38, 0.99], [8.83, 1.73, 9.7], [4.19, 4.02, 9.07], [1.23, 2.45, 3.22], [6.08, 3.48, 3.61], [8.73, 10.12, 1.65], [7.42, 6.41, 10.22], [3.03, 5.69, 6.92], [3.21, 3.08, 1.0], [1.87, 1.06, 10.61], [0.42, 0.52, 1.76], [3.04, 1.79, 8.23], [5.52, 2.09, 1.69], [8.89, 8.88, 10.02], [6.77, 5.89, 7.83], [9.64, 5.4, 7.85], [8.4, 4.55, 1.11], [10.46, 7.75, 8.42], [10.09, 2.72, 1.73], [5.73, 10.24, 3.34], [5.4, 6.8, 5.55], [0.76, 9.71, 9.76], [6.55, 6.24, 3.29], [6.54, 1.06, 5.6], [8.03, 3.01, 7.14], [3.66, 5.56, 1.82], [5.75, 0.97, 8.43], [2.67, 8.34, 0.41], [9.95, 6.21, 10.35], [6.64, 3.12, 9.71], [8.0, 8.13, 7.63], [10.31, 10.25, 3.88], [3.38, 0.04, 1.58], [2.14, 6.45, 4.04], [1.89, 7.05, 9.2], [4.76, 3.6, 6.4], [8.14, 8.66, 3.77], [10.9, 8.82, 1.24], [9.24, 6.87, 2.07], [1.92, 9.13, 2.87], [3.49, 3.57, 3.69], [0.06, 4.84, 3.04], [1.5, 7.71, 6.34], [1.42, 4.38, 8.34], [6.37, 9.09, 5.76], [4.82, 8.44, 7.85], [6.64, 0.06, 10.89], [4.57, 6.58, 9.94], [2.02, 2.8, 6.1], [4.27, 8.06, 3.11], [8.15, 1.29, 3.23], [0.43, 5.11, 5.9], [0.09, 0.83, 8.29], [1.88, 0.29, 4.49]], "Ti": [[9.71, 8.68, 2.79], [6.24, 7.7, 7.03], [2.49, 2.11, 4.48]]}}, "density": {"method": "The volume that VASP's r²SCAN+rVV10 gave after the learned potential's quench.", "known_error": "It was 4% from the measured density (root mean square) in 45 oxide glasses and dense films.", "g_per_cm3": 7.24}, "thermal_conductivity": {"method": "Calculated by the harmonic theory of Allen and Feldman, in r²SCAN+rVV10 without spin, by our plane-wave PAW DFT code. That relaxed the cell's atoms again at its volume, to 0.003 eV/Å, and found its force constants by perturbation theory, at 500 eV and Γ. They were interpolated to 4×4×4 wavevectors, with the long-ranged forces of the Born charges. A mode's diffusivity sums its couplings to the others by the heat flux, and we gave that sum's delta function a Gaussian's standard deviation of 1.1 meV, which is four spacings of the lower half of the modes. The modes have Bose–Einstein statistics, and the structure is frozen at every temperature. Anharmonicity, the long free paths of sound waves, any electrons' heat and a film's interfaces are left out.", "known_error": "It usually reads low, and it failed its check on films. For about 55 bulk oxide glasses at room temperature, it gave a median 0.8 of the measured value, and 0.65 to 1.1 for eight in ten. About a quarter of those were measured as diffusivities, which we multiplied by our own heat capacities. For 19 oxide and nitride films the median was 0.8 too, but that range was 0.5 to 1.6, and it predicted the changes between one laboratory's films no better than assuming none. In–Zn and In–Ga–Zn oxides read 0.45 to 0.75, and no oxide of Hf or Zr could be checked. Other temperatures are nearly unchecked, and the cold values can be much lower still, as Si₃N₄'s was at 100 K.", "cautions": ["Some of these results are doubtful; see the notes after them."], "at_300_k_w_per_m_k": 0.791, "along_x_y_and_z_at_300_k_w_per_m_k": [0.79, 0.767, 0.817], "by_temperature_w_per_m_k": {"100 K": 0.4, "150 K": 0.546, "200 K": 0.655, "250 K": 0.734, "300 K": 0.791, "400 K": 0.864, "500 K": 0.905, "600 K": 0.93}, "notes_on_the_results": {"cautions": ["In this cell, some interpolated modes away from Γ are imaginary, and are left out."]}}, "dielectric_response": {"method": "Perturbation theory in r²SCAN+rVV10 by our DFT code, on a shifted 2×2×2 mesh, with the ions' part from the harmonic modes at Γ. One soft mode can dominate that part in a cell.", "known_error": "These weren't themselves checked against measurements. In 356 oxide cells both constants were a median 2% above those of a method in VASP, whose static constant erred by about 25% against measured oxides. That one was 1.6 to 1.8 times too high for five of nine films with much La or Zr, and only 0.4 to 0.6 of the four highest measured constants, those of Nb₂O₅, SrTa₂O₆, LaLuO₃ and a bismuth borate.", "electronic_dielectric_constant": 4.54, "static_dielectric_constant": 23.9, "mean_born_charges_e": {"Hf": 5.11, "La": 4.43, "Nb": 5.62, "O": -2.53, "Ti": 5.0}}, "run_times": ["r²SCAN+rVV10 relaxation, perturbation theory with a field and Allen–Feldman sums in our DFT code (99 atoms): 793 s on 16 vCPUs (AMD EPYC)."]}